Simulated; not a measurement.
{"formula": "ZrTiN2", "space_group": "P4/mmm", "property": "a calculation that gave no result", "of": {"calculation": "a core-hole calculation", "settings": {"element": "Ti", "functional": "hse06"}}, "method": {"name": "a core-hole calculation in HSE06, for the crystal as relaxed in r²SCAN", "program": "dft"}, "caution": "The crystal's structure or ground state is in some doubt; see the notes after the results.", "structure": {"cell": {"a": 3.141, "c": 4.427}, "sites": [["Zr", "1a", 0, 0, 0], ["Ti", "1d", 0.5, 0.5, 0.5], ["N", "1b", 0, 0, 0.5], ["N", "1c", 0.5, 0.5, 0]], "relaxed_in": "r²SCAN", "starting_structure": "an ordered model of a disordered alloy, made by putting other elements into a structure from the Materials Project or the Crystallography Open Database and relaxing it with the learned potential PET-OMat"}, "ground_state": {"method": "r²SCAN", "program": "dft", "energy_above_hull_meV_per_atom": 87, "magnetic_order": "none"}, "notes_on_the_results": {"notes": ["The DFT code gave no binding energy, since with the hole the supercell's moments or occupations changed by more than it allows for a hole.", "The remaining notes are on the crystal's structure and ground state.", "Another structure of this formula, one from the Materials Project in space group R-3m, lies 27 meV per atom below the crystal."]}, "run_times": {"this_calculation": ["HSE06 single point (4 atoms, 512 k-points): 19 s on 16 vCPUs (AMD EPYC).", "HSE06 ΔSCF core-level binding energy from a ground state and a spin-polarised core-hole run, with its final state rejected (32 atoms, 4×4×4 k-mesh): 13 min on 16 vCPUs (AMD EPYC).", "Together these used 3.7 vCPU-hours."]}}